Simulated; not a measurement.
{"series": "Al between the atoms in Si, at each charge, as a scatterer of heat", "what_changes": "the charge", "about": "These values are gathered from the members' own records, and the series may have further members that aren't given here. A pair of members is compared in the methods that have both. The methods disagree on it if two put it in opposite orders, each by more than any stated margin, and it's otherwise too close to tell if one is within that margin. Signs are counted likewise. A percentage is null where the mean size is within the margin. Agreement between methods doesn't show that they're right.", "quantities": [{"quantity": "the thermal resistivity that 1e20 defects per cm³ add at 300 K, in m K/kW", "methods_and_checks": ["Each value is from VASP's force constants in that method, our T-matrix for one defect, and phono3py's Boltzmann equation, with our own sum over the three lowest branches. HSE06 and PBEsol take part of their force constants from r²SCAN, so the three aren't independent. Scattering by free carriers is left out, and for dopants that give them the measured added resistivity is typically four times r²SCAN's. For other impurities r²SCAN's is typically off by a factor of 1.6, either way. Both missed our pass mark of 1.5. Defects nearly always lower the conductivity, so the tally of signs says little here."], "members": [{"member": "a charge of +2", "r²SCAN": 3.34, "HSE06": 3.21, "PBEsol": 3.43}, {"member": "a charge of +1", "r²SCAN": 3.6, "HSE06": 3.46, "PBEsol": 3.95}], "agreement": {"all methods": {"on_each_member's_sign": {"agree": 2, "disagree": 0}, "on_each_pair's_order": {"agree": 1, "disagree": 0}}, "HSE06 against r²SCAN": {"on_each_member's_sign": {"agree": 2, "disagree": 0}, "on_each_pair's_order": {"agree": 1, "disagree": 0}, "mean_difference": -0.135, "mean_absolute_difference_as_percent_of_the_mean_size": 3.9, "mean_absolute_difference_in_changes_between_members_as_percent_of_their_mean_size": 3.8}, "PBEsol against r²SCAN": {"on_each_member's_sign": {"agree": 2, "disagree": 0}, "on_each_pair's_order": {"agree": 1, "disagree": 0}, "mean_difference": 0.22, "mean_absolute_difference_as_percent_of_the_mean_size": 6.3, "mean_absolute_difference_in_changes_between_members_as_percent_of_their_mean_size": 100.0}}}, {"quantity": "the fall in the conductivity, as a mean over directions, at 300 K with 1e20 defects per cm³, in per cent", "methods_and_checks": ["Each value is from VASP's force constants in that method, our T-matrix for one defect, and phono3py's Boltzmann equation, with our own sum over the three lowest branches. HSE06 and PBEsol take part of their force constants from r²SCAN, so the three aren't independent. Scattering by free carriers is left out, and for dopants that give them the measured added resistivity is typically four times r²SCAN's. For other impurities r²SCAN's is typically off by a factor of 1.6, either way. Both missed our pass mark of 1.5. Defects nearly always lower the conductivity, so the tally of signs says little here."], "members": [{"member": "a charge of +2", "r²SCAN": 34.6, "HSE06": 35.0, "PBEsol": 30.4}, {"member": "a charge of +1", "r²SCAN": 36.4, "HSE06": 36.7, "PBEsol": 33.4}], "agreement": {"margin": 1.0, "all methods": {"on_each_member's_sign": {"agree": 2, "disagree": 0}, "on_each_pair's_order": {"agree": 1, "disagree": 0}}, "HSE06 against r²SCAN": {"on_each_member's_sign": {"agree": 2, "disagree": 0}, "on_each_pair's_order": {"agree": 1, "disagree": 0}, "mean_difference": 0.35, "mean_absolute_difference_as_percent_of_the_mean_size": 1.0, "mean_absolute_difference_in_changes_between_members_as_percent_of_their_mean_size": 5.6}, "PBEsol against r²SCAN": {"on_each_member's_sign": {"agree": 2, "disagree": 0}, "on_each_pair's_order": {"agree": 1, "disagree": 0}, "mean_difference": -3.6, "mean_absolute_difference_as_percent_of_the_mean_size": 10.1, "mean_absolute_difference_in_changes_between_members_as_percent_of_their_mean_size": 66.7}}}]}